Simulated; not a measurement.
{"formula": "Al2BiSb", "space_group": "I-42d", "property": "Raman spectrum", "method": {"name": "harmonic modes at Γ, from force constants by displacements in r²SCAN+rVV10, and Born charges and Raman tensors by perturbation theory in r²SCAN, with Placzek's formula for a powder's areas at 532 nm and 300 K, off resonance", "program": "The DFT code, with our own scripts for the modes, their symmetries and their areas", "known_error": "In our tests on 40 insulators, half of 110 measured Raman lines were met within 1.4%, and nine in ten within 7%; the line of largest area was the one that is measured strongest in 8 of 10 crystals (whose spectra we took from memory), and no efficiency was set against a measured one."}, "notes": ["Strongest means of largest area. Widths aren't calculated, and a narrow line may stand taller.", "Only a few kinds of bond are examined in naming a mode's motion, so it may also stretch others.", "Polar modes are given at their transverse frequencies, with only the Raman area that is scattered within about 15 cm⁻¹ of those. Their longitudinal and oblique waves scatter at other frequencies, and are left out of the lines, the total and the shares.", "The vibrations are calculated without spin–orbit coupling, which can shift them with such heavy atoms.", "Stability away from Γ wasn't calculated.", "The remaining notes are on the crystal's structure and ground state.", "The ground state's two gaps alone don't show whether spin–orbit coupling has inverted the bands.", "Without spin–orbit coupling, the gap in r²SCAN+rVV10 of a compound of Pb, Bi or Po can be far wider than the real one, as it is in PbTe and Bi₂Te₃.", "With spin–orbit coupling a gap in r²SCAN+rVV10 is usually too narrow, unless the bands are inverted, so it needn't be nearer the real one than the gap without."], "caution": "Some of these results are doubtful; see the notes after them.", "structure": {"cell": {"a": 6.247, "c": 12.489}, "sites": [["Al", "8d", 0.2591, 0.25, 0.125], ["Bi", "4a", 0, 0, 0], ["Sb", "4b", 0, 0, 0.5]], "relaxed_in": "r²SCAN+rVV10", "starting_structure": "a calculated one from the Alexandria database"}, "values": {"lines_allowed_by_symmetry": 13, "strongest_line_cm-1": 306, "strongest_line_percent_of_area": 38, "strongest_line_efficiency_1e-9_per_cm_per_sr": 4000, "total_efficiency_1e-9_per_cm_per_sr": 10000, "lines": [{"frequency_cm-1": 52, "symmetry": "E", "area_percent_of_strongest": 1, "kinetic_energy_and_motion": "Bi 71%, Sb 16%"}, {"frequency_cm-1": 74, "symmetry": "B1", "area_percent_of_strongest": 3, "kinetic_energy_and_motion": "Bi 73%, Sb 18%"}, {"frequency_cm-1": 78, "symmetry": "B2", "area_percent_of_strongest": "<1", "kinetic_energy_and_motion": "Sb 52%, Bi 36%"}, {"frequency_cm-1": 80, "symmetry": "E", "area_percent_of_strongest": 7, "kinetic_energy_and_motion": "Sb 60%, Bi 22%, Al 17%"}, {"frequency_cm-1": 121, "symmetry": "E", "area_percent_of_strongest": "<1", "kinetic_energy_and_motion": "Sb 63%, Bi 35%"}, {"frequency_cm-1": 137, "symmetry": "B1", "area_percent_of_strongest": "<1", "kinetic_energy_and_motion": "Sb 74%, Bi 24%"}, {"frequency_cm-1": 267, "symmetry": "E", "area_percent_of_strongest": 15, "kinetic_energy_and_motion": "Al 87%; stretches Al–Bi"}, {"frequency_cm-1": 283, "symmetry": "B2", "area_percent_of_strongest": 32, "kinetic_energy_and_motion": "Al 91%; stretches Al–Bi"}, {"frequency_cm-1": 285, "symmetry": "E", "area_percent_of_strongest": 25, "kinetic_energy_and_motion": "Al 83%; stretches Al–Sb"}, {"frequency_cm-1": 289, "symmetry": "B1", "area_percent_of_strongest": "<1", "kinetic_energy_and_motion": "Al 88%; stretches Al–Sb and Al–Bi"}, {"frequency_cm-1": 290, "symmetry": "A1", "area_percent_of_strongest": 30, "kinetic_energy_and_motion": "Al 100%; stretches Al–Bi and Al–Sb"}, {"frequency_cm-1": 306, "symmetry": "E", "area_percent_of_strongest": 100, "kinetic_energy_and_motion": "Al 83%; stretches Al–Sb"}, {"frequency_cm-1": 309, "symmetry": "B2", "area_percent_of_strongest": 46, "kinetic_energy_and_motion": "Al 83%, Sb 16%; stretches Al–Sb"}], "optical_modes_by_where_symmetry_allows_them": {"Raman": "A1 + 3B1", "Raman and infrared": "3B2 + 6E", "neither Raman nor infrared": "2A2"}, "mean_electronic_permittivity": 12.01}, "ground_state": {"method": "r²SCAN+rVV10", "program": "dft", "energy_above_hull_meV_per_atom": 14, "magnetic_order": "none"}, "notes_on_the_results": {"notes": ["With a least direct gap of only 1.10 eV in r²SCAN+rVV10, the Raman strengths are rough, and in our test a gap of 1.2 eV gave ZnO the wrong strongest line. They grow fast as a gap narrows, so any error in the gap shows in them, and a laser of 2.33 eV that is near the real gap, or above it, gives other strengths, by resonance."]}, "run_times": {"this_property": ["r²SCAN+rVV10 finite-difference Γ-point phonons with their ground state (8 atoms, 5×5×5 k-mesh): 52 s on 16 vCPUs (AMD EPYC).", "r²SCAN DFPT permittivity and Born charges with their ground state (8 atoms, 5×5×5 k-mesh, 9×9×9 k-mesh for the density and further k-points of its own for the field's response): 66 s on 16 vCPUs (AMD EPYC).", "r²SCAN DFPT Raman tensors and χ⁽²⁾ with their ground state (8 atoms, 4×4×4 k-mesh, 9×9×9 k-mesh for the density and further k-points of its own for the field's response): 16 min on 16 vCPUs (AMD EPYC).", "Together these used 4.8 vCPU-hours."]}}